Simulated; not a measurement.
{"formula": "B4C", "space_group": "Cm", "property": "point defect", "of": {"defect": "As on C's site", "site": ["C", "2a", 0.1965, 0, 0.9945]}, "method": {"name": "r²SCAN supercell at one k-point, searched from several starting structures in PBEsol, corrected for its size, and set against HSE06's band edges, with the energies of the states that are stable or nearly so from a larger supercell of 315 atoms", "program": "VASP 6.6.1, with our DFT code for the band edges and the permittivity, and pydefect 0.10.1 for the correction", "known_error": "This sort of defect wasn't checked systematically, but donors' levels deeper than 0.1 eV were 0.4 eV from measured ones on average, and anion vacancies' 0.6 eV; formation energies were 0.5 eV off for Schottky and Frenkel pairs, nearly all in halides, and a like calculation of neutral oxygen vacancies was 0.8 eV off; those tests had no larger supercell."}, "notes": ["Only the nearest neighbours are listed, so longer bonds may be left out. An element's sites are numbered in the order in which the structure lists them. HSE06 often makes so wide a gap too narrow, by a few tenths of an eV or, in the widest, by over 2 eV, so levels may lie further from one edge or both than is given, and one just inside the true gap may be missed. The edges' error also passes into the formation energies of charged states, and of those with a shallow or localised carrier.", "The remaining notes are on the crystal's structure and ground state.", "The gap in r²SCAN is typically 20 to 30% too narrow, by our tests."], "caution": "Some of these results are doubtful; see the notes after them.", "structure": {"cell": {"a": 8.753, "b": 5.594, "c": 5.045, "beta": 118.8}, "sites": [["B", "2a", 0, 0, 0], ["B", "2a", 0.1853, 0, 0.6569], ["B", "2a", 0.3835, 0, 0.6313], ["B", "2a", 0.694, 0, 0.8085], ["B", "4b", 0.0249, 0.1625, 0.324], ["B", "4b", 0.1327, 0.2567, 0.1186], ["B", "4b", 0.251, 0.2543, 0.5142], ["B", "4b", 0.3567, 0.161, 0.3041], ["C", "2a", 0.1965, 0, 0.9945], ["C", "2a", 0.5729, 0, 0.9234], ["C", "2a", 0.8176, 0, 0.701]], "relaxed_in": "r²SCAN", "starting_structure": "a calculated one from the Alexandria database"}, "values": {"host_band_gap_eV": 3.8, "stable_charges": [1, -1], "transition_levels": [{"charges": "+1/-1", "above_valence_band_eV": 3.18, "below_conduction_band_eV": 0.62}], "formation_energy_with_fermi_level_at_valence_band_top_eV": {"+1": 1.68, "0": 5.14, "-1": 8.04}, "formation_energy_with_fermi_level_in_mid_gap_eV": 3.58, "growth_for_these_energies": {"favours_the_defect": "most", "chemical_potentials_from_elements_at_0_K_eV": {"As": -0.52, "C": 0.0}, "in_equilibrium_with": ["elemental C", "solid B₆As from the Materials Project"]}, "capture_of_a_carrier": {"charge_before": -1, "captures": "hole", "zero_phonon_line_eV": 2.9, "relaxation_energy_eV": 0.62, "mean_phonon_energy_meV": 69, "huang_rhys_factor": 8.9, "classical_barrier_to_nonradiative_capture_eV": 2.1, "emission_peak_if_radiative_eV": 2.28, "emission_width_at_300_K_eV": 0.52}}, "ground_state": {"method": "r²SCAN", "program": "our DFT code", "energy_above_hull_meV_per_atom": 0, "magnetic_order": "none"}, "notes_on_the_results": {"notes": ["Charges from +1 to −1 were calculated, in a supercell of 120 atoms whose images lie 10.1 Å apart. There, at one mean-value k-point, away from Γ, VASP relaxed 41 defect structures with PBEsol, and then, with r²SCAN, the best at each charge that the defect held. A relaxation stops, often at its first step in the second functional, once it is predicted to gain under 4 meV more in the first or 8 meV in the second, and that gain is counted. One that runs out of steps may have up to 50 meV left. The size correction (after Kumagai and Oba) uses a static permittivity of 7.3 to 8.2 by axis. Each of three sites of C had its own search through the charges. The numbers here are for the site C1, on which the defect costs least in r²SCAN, to within 0.05 eV, at a charge of −1.", "Aligned by the mean electrostatic potential, HSE06's valence-band top lies 0.44 eV below r²SCAN's, and its conduction-band bottom 0.12 eV above r²SCAN's, whose gap is 3.24 eV with the supercell's settings. Unless it is said below, a deep level stays put while those edges move, so its depth changes by that edge's shift.", "With r²SCAN, VASP also relaxed the states that are stable or nearly so in a larger supercell, of 315 atoms whose images lie 13.3 Å apart, and corrected them likewise. That changed their energies by −0.11 eV at +1, −0.04 eV at 0 and +0.05 eV at −1. The results include those changes, while the structures, the relaxation that follows a capture and any other state's energy are the first cell's. Counting from the valence-band top, the first cell alone gave (+1/−1) at 3.10 eV. A still larger cell might move the formation energy by up to as much again, either way.", "The level (+1/−1) takes more than one electron at once (negative U), and there the charge 0 lies 0.28 eV higher.", "At a charge of +1, it has 6 B at 1.86 to 2.02 Å, where C had 6 B at 1.66 to 1.76 Å. At a charge of −1, it has 6 B at 1.90 to 2.15 Å, where C had 6 B at 1.66 to 1.76 Å, and lies 0.3 Å off the site.", "At a charge of −1 the defect can capture a hole from the valence-band top, which frees 2.90 eV. The atoms then move, by 2.8 amu^½ Å in mass-weighted distance, and give 0.62 eV to phonons, so the emission peaks at 2.28 eV. Of that relaxation, 0.04 eV is the correction for the cell's size, mostly for the ions' polarisation beyond it. The motion and its forces are only those within the cell. By the forces that set off that motion, the phonons' mean energy is 69 meV, and so the Huang–Rhys factor is 8.9. That makes the band 0.49 eV wide at half its height in the cold, and 0.52 eV at 300 K. The two states' parabolas cross 2.1 eV up, which is the classical barrier to capture without light. Any error in HSE06's gap passes into these energies. This capture is at the level (0/−1), 2.90 eV above the valence-band top and 0.90 eV below the conduction-band bottom. That isn't among the levels above, since the state at a charge of 0 misses being stable by 0.28 eV where it comes nearest. In that state, with one unpaired electron, it has 6 B at 1.86 to 2.07 Å, where C had 6 B at 1.66 to 1.76 Å. Stiff modes rule the phonons' mean energy, so the Huang–Rhys factor is a lower bound. In our tests in GaN, this method's emission peaks were 0.15 to 0.9 eV too low.", "The levels on the other sites are only for information, and are from r²SCAN's energies in the first supercell, counted from HSE06's valence-band top. On C2 it costs 1.54 eV more in mid-gap, and has (+1/0) at 2.78 eV; (0/−1) at 3.62 eV. On C3 it costs 1.93 eV more in mid-gap, and has (+1/0) at 2.64 eV; (0/−1) at 3.42 eV.", "The supercell's shape and volume were held, and the strain around this As reaches its images, so the formation energies may be too high or too low.", "The functionals r²SCAN, HSE06 and DD-RSH-CAM agree that this defect can turn positive (a donor level) or negative (an acceptor level), and that it is stable at a charge of +1 and −1. A level counts here however deep it is, and needn't dope the crystal. The one level that can be compared is (+1/−1): r²SCAN, HSE06 and DD-RSH-CAM put it 84%, 84% and 82% of the way up their gaps, and differ by 2% of the gap. These results aren't independent: each hybrid starts from r²SCAN's structures and spins and tries no other charge, and r²SCAN takes HSE06's band edges."]}, "run_times": {"this_property": ["Our DFT code, r²SCAN single point (15 atoms, 80 k-points): 5 s on 4 vCPUs (AMD EPYC).", "Our DFT code, HSE06 single point with band energies (15 atoms, 60 k-points, bands at 4 k-points): 23 s on 16 vCPUs (AMD EPYC).", "Our DFT code, r²SCAN single point with band energies (15 atoms, 180 k-points, bands at 4 k-points): 7 s on 4 vCPUs (AMD EPYC).", "Our DFT code, r²SCAN DFPT Γ-point phonons, permittivity and Born charges with their ground state (15 atoms, 80 k-points, further k-points of its own for the field's response): 17 s on 16 vCPUs (AMD EPYC).", "pydefect, finite-size charge corrections, 41 runs: 2 to 4 s each on 4 vCPUs, summing to 88 s.", "Its runs, timed or not, include those on the perfect crystal, and any on an element, but not those behind its hull of competing phases."]}}